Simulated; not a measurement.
{"formula": "SnAs2Te4", "space_group": "R-3m", "property": "relaxed structure and formation energy", "method": {"name": "r²SCAN+rVV10", "program": "dft", "known_error": "On layered crystals in our tests, it missed measured formation enthalpies by 0.08 eV per atom and volumes by 1.9% on average. Its competing phases and elements may have used any of our builds. Put on one zero, their energies agreed within 0.13 meV per atom in nine of ten, but about one magnetic run in fifty ended in another state."}, "notes": ["A learned potential took the relaxation's first steps, and DFT finished it. No distortion of lower symmetry was looked for, except any that an order of spins or orbitals brings, so the crystal may be unstable against one.", "The values with spin–orbit coupling rest on a further run, with no atom moved. All the others leave it out.", "The hull is built from a list of measured and predicted phases of these elements, in the same method. Most of those were relaxed by a learned potential and then loosely by DFT, which in a few left the potential's cell as it was.", "A label such as Te1 counts that element's sites, in the structure's order.", "The formation energy is relative to grey Sn, grey As and trigonal Te.", "Our list of phases has no other structure of this formula, so none was compared.", "Its two gaps alone don't show whether spin–orbit coupling has inverted the bands.", "With spin–orbit coupling a gap in r²SCAN+rVV10 is usually too narrow, unless the bands are inverted, so it needn't be nearer the real one than the gap without."], "caution": "Some of these results are doubtful; see the notes after them.", "values": {"formation_energy_eV_per_atom": -0.058, "energy_above_hull_meV_per_atom": 30, "cohesive_energy_eV_per_atom": 2.86, "band_gap_eV": 0.25, "gap_is_direct": false, "least_direct_gap_eV": 0.33, "density_g_per_cm3": 6.35, "volume_Å3_per_atom": 29.09, "magnetic_order": "none", "formation_energy_with_spin_orbit_eV_per_atom": -0.052, "band_gap_with_spin_orbit_eV": 0.1, "least_direct_gap_with_spin_orbit_eV": 0.29, "dimensions_of_bonding": 2, "is_polar": false, "nearest_neighbours_Å": {"As–Te": 2.84, "Sn–Te": 3.1}, "neighbours": {"Sn": "6 Te at 3.10 Å [SnTe₆ octahedron, angles 84 to 96°]", "As": "6 Te (3 at 2.84 and 3 at 3.02 Å)", "Te1": "3 As at 2.84 Å", "Te2": "3 As at 3.02 Å and 3 Sn at 3.10 Å"}, "lowest_mixture_of_other_formulas": [{"formula": "As2Te3", "space_group": "C2/m", "share_of_atoms": 0.635, "formation_energy_eV_per_atom": -0.007, "structure_is_from": "the Materials Project"}, {"formula": "Sn3Te4", "space_group": "R-3m", "share_of_atoms": 0.333, "formation_energy_eV_per_atom": -0.252, "structure_is_from": "Alexandria"}, {"formula": "As", "share_of_atoms": 0.032}], "energy_above_that_mixture_meV_per_atom": 30}, "structure": {"cell": {"a": 4.167, "c": 40.628}, "sites": [["Sn", "3a", 0, 0, 0], ["As", "6c", 0, 0, 0.4265], ["Te", "6c", 0, 0, 0.1304], ["Te", "6c", 0, 0, 0.2852]], "relaxed_in": "r²SCAN+rVV10", "before_relaxation": {"source": "a calculated one from the Alexandria database", "space_group": "R-3m", "cell": {"a": 4.211, "c": 41.092}, "sites": [["Sn", "3a", 0, 0, 0], ["As", "6c", 0, 0, 0.4263], ["Te", "6c", 0, 0, 0.13], ["Te", "6c", 0, 0, 0.2847]]}}, "notes_on_the_results": {"notes": ["With a gap as narrow as this crystal's, r²SCAN+rVV10 can put the wrong valley lowest, as it does in Ge.", "Through its 3 As, each Te shares edges with 3 Te, and corners with 9 Te (Te–As–Te 87 to 175°). That count leaves out Sn.", "The strongest bonds, judged by their lengths, form layers, and the shortest contact between those is Te–Te at 3.81 Å.", "No moments survive from a start with parallel spins.", "The band gap is indirect, from a point near k = (0.15, 0, 0.76) to a point near k = (0, 0.07, 0.41). At their nearest, the two edges' k-points lie 0.22 Å⁻¹ apart. The least direct gap lies at a point near k = (0.15, 0, 0.74). Here k is in the reciprocal axes of the conventional cell.", "In r²SCAN+rVV10, a gap as narrow as this crystal's is often half the real one, or less."]}, "run_times": {"relaxation_and_ground_state": ["The learned potential PET-MAD, first guess at the structure, which DFT may not use (7 atoms): 11 s on 4 vCPUs (AMD EPYC).", "r²SCAN+rVV10 single point, 2 runs (7 atoms): 7 s (100 k-points) and 9 s (64 k-points, spin-polarised) on 4 vCPUs (AMD EPYC).", "r²SCAN+rVV10 relaxation (7 atoms, 98 k-points, 7 steps): 19 s on 4 vCPUs (AMD EPYC).", "r²SCAN+rVV10 relaxation (7 atoms, 196 k-points, 6 steps): 12 s on 16 vCPUs (AMD EPYC).", "r²SCAN+rVV10 single point with band energies, 5 runs (7 atoms, 128 k-points): from 10 s (bands at 11 k-points) to 16 s (bands at 84 k-points) on 4 vCPUs (AMD EPYC), summing to 65 s.", "r²SCAN+rVV10+SOC single point with band energies, 2 runs (7 atoms, 100 k-points): 7 s (bands at 8 k-points) and 12 s (with a search for the band edges over many further k-points) on 16 vCPUs (AMD EPYC).", "Together these used 16 vCPU-minutes."]}}